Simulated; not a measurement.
{"material": "CuZn(110) on Ti-ended Ti₂AlC(0001) (211 MAX structure)", "family": "metal films on conducting carbides and nitrides", "design": {"metal": "CuZn(110)", "substrate": "Ti2AlC(0001):Ti"}, "interface": "CuZn(110) on Ti-ended Ti₂AlC(0001) (211 MAX structure)", "metal_structure": "caesium chloride", "model": "A clean film on a clean face, at 0 K. It is strained to a common cell with at least six of its atoms to a layer, and never to a smaller one or a multiple of that, even where the two lattices match, so it usually meets the face at many different sites. The work of adhesion is the work to part them, or twice the metal's surface energy if that is less. The contact angle follows from it by the Young–Dupré equation.", "method": "r²SCAN+rVV10 with PAW at 450 eV, in the DFT code. The learned potential PET-MAD searched for the face's reconstruction and the film's placing, and DFT relaxed the lowest that it found, with the ceramic's lower half held and the film's outer layers rigid. There is no dipole correction. Each material's crystal and surface energy, and an insulator's band edges, were calculated once beforehand, and aren't among this design's timed runs.", "check_against_measurements": {"summary": "The work of adhesion was compared with published wetting, mostly read at second hand (Samsonov 1980, Xiao 1996, Nicholas 1998, Frage 2002, and others). Nearly all is of liquid drops, whose works were divided by 0.78, the median ratio of the liquids' measured tensions to the calculated surface energies. Only six pairs on these crystals were scored, too few for a verdict. Changes between Ag, Cu, Co and Ni on TiN were 0.89 J/m² off, against 1.68 for predicting none. The one change of substrate was 2.7 J/m² off, against a single doubtful angle for Co on ZrN, so the least change is supported only for a change of metal. On TiN and TiC, Ag, Cu, Co and Sn came out 0.5 to 1.2 J/m² too high. Pairs that reacted in the laboratory or were disputed were left out, though some are allowed here, such as Co on TiC. The angle was not scored, and the height is unchecked. Those six are all on the rock salt structure. Two that were found later, Cu on Mo₂C and Ag on Ti₂SnC, were missed by 0.1 and 0.2 J/m². The second was calculated to wet fully, so its value is just twice silver's surface energy. The other structures are unchecked, as are films of Sb, Bi and compounds.", "properties": {"work of adhesion": {"bar": "missed, with an error in a change of 1.30 J/m² where at most 0.45 was allowed, on 4 independent changes where 8 were needed", "least_change_taken_as_resolved": "1.5 J/m²"}}}, "warnings": ["This face's ending names its highest atoms, or an ionic crystal's highest cation, which needn't make up its whole outer plane.", "The film is perfectly ordered, and none of its elements is let gather at a face. Its contact angle is only formal."], "caution": "Some of these results are doubtful; see the notes after them.", "work_of_adhesion_J_per_m2": 3.23, "work_to_part_J_per_m2": 4.01, "work_to_part_before_sides_relax_J_per_m2": 4.26, "work_to_part_by_PET_MAD_J_per_m2": 3.62, "given_back_as_sides_relax_J_per_m2": {"film": 0.23, "ceramic": 0.02}, "contact_angle_degrees": 0, "metal_surface_energy_J_per_m2": 1.61, "ceramic_surface_energy_mean_of_both_faces_J_per_m2": 2.33, "first_layer_above_highest_ceramic_atom_angstrom": 2.22, "first_layer_to_nearest_ceramic_atom": {"Cu–Al": {"least_angstrom": 6.87, "mean_angstrom": 6.95, "film_atoms": 7, "film_atoms_near_the_least": 7, "near_means_within_angstrom": 0.35}, "Cu–Ti": {"least_angstrom": 2.53, "mean_angstrom": 2.61, "film_atoms": 7, "film_atoms_near_the_least": 7, "near_means_within_angstrom": 0.35}, "Cu–C": {"least_angstrom": 3.43, "mean_angstrom": 3.55, "film_atoms": 7, "film_atoms_near_the_least": 7, "near_means_within_angstrom": 0.35}, "Zn–Al": {"least_angstrom": 6.89, "mean_angstrom": 6.96, "film_atoms": 7, "film_atoms_near_the_least": 7, "near_means_within_angstrom": 0.35}, "Zn–Ti": {"least_angstrom": 2.61, "mean_angstrom": 2.68, "film_atoms": 7, "film_atoms_near_the_least": 7, "near_means_within_angstrom": 0.35}, "Zn–C": {"least_angstrom": 3.38, "mean_angstrom": 3.54, "film_atoms": 7, "film_atoms_near_the_least": 7, "near_means_within_angstrom": 0.35}}, "in_the_top_angstrom_of_a_cell_of_the_bare_face": "1 Ti", "area_angstrom2": 88.6, "film_principal_strains": [0.0629, -0.0032], "angle_as_laid_between_film_shortest_in_plane_bond_and_face_shortest_repeat_degrees": 17.5, "k_mesh": [5, 2, 1], "crystals": ["Ti₂AlC is indexed in P63/mmc, with a = 3.049 Å, c = 13.687 Å, as DFT relaxed it. It started from the Materials Project's entry mp-12990, which PET-MAD relaxed first.", "CuZn is indexed in Pm-3m, with a = 2.906 Å, as DFT relaxed it. It started from the Crystallography Open Database's entry 9008814, which PET-MAD relaxed first."], "structure_relaxed_by_PET_MAD": {"cell_angstrom": [[-4.574, 2.641, 0.0], [-6.099, -15.845, 0.0], [0.0, 0.0, 30.776]], "elements": ["Al", "Al", "Al", "Al", "Al", "Al", "Al", "Al", "Al", "Al", "Al", "Ti", "Ti", "Ti", "Ti", "Ti", "Ti", "Ti", "Ti", "Ti", "Ti", "Ti", "C", "C", "C", "C", "C", "C", "C", "C", "C", "C", "C", "Ti", "Ti", "Ti", "Ti", "Ti", "Ti", "Ti", "Ti", "Ti", "Ti", "Ti", "Al", "Al", "Al", "Al", "Al", "Al", "Al", "Al", "Al", "Al", "Al", "Ti", "Ti", "Ti", "Ti", "Ti", "Ti", "Ti", "Ti", "Ti", "Ti", "Ti", "C", "C", "C", "C", "C", "C", "C", "C", "C", "C", "C", "Ti", "Ti", "Ti", "Ti", "Ti", "Ti", "Ti", "Ti", "Ti", "Ti", "Ti", "Zn", "Zn", "Zn", "Zn", "Zn", "Zn", "Zn", "Cu", "Cu", "Cu", "Cu", "Cu", "Cu", "Cu", "Zn", "Zn", "Zn", "Zn", "Zn", "Zn", "Zn", "Cu", "Cu", "Cu", "Cu", "Cu", "Cu", "Cu", "Zn", "Zn", "Zn", "Zn", "Zn", "Zn", "Zn", "Cu", "Cu", "Cu", "Cu", "Cu", "Cu", "Cu", "Zn", "Zn", "Zn", "Zn", "Zn", "Zn", "Zn", "Cu", "Cu", "Cu", "Cu", "Cu", "Cu", "Cu"], "positions_angstrom": [[-6.099, -14.085, 5.5], [-4.574, -11.444, 5.5], [-7.624, -11.444, 5.5], [-7.624, -6.162, 5.5], [-6.099, -8.803, 5.5], [-6.099, -3.521, 5.5], [-4.574, -6.162, 5.5], [-4.574, -0.88, 5.5], [-3.05, -3.521, 5.5], [-3.05, 1.76, 5.5], [-1.525, -0.88, 5.5], [-9.149, -12.324, 7.73], [-7.624, -9.683, 7.73], [-6.099, -12.324, 7.73], [-6.099, -7.042, 7.73], [-4.575, -9.683, 7.73], [-4.575, -4.402, 7.73], [-3.05, -7.042, 7.73], [-3.05, -1.761, 7.73], [-6.099, -1.761, 7.73], [-1.525, 0.88, 7.73], [-4.575, 0.88, 7.73], [-7.624, -13.205, 8.892], [-6.099, -10.564, 8.892], [-9.149, -10.564, 8.892], [-4.574, -7.923, 8.892], [-7.624, -7.923, 8.892], [-3.05, -5.282, 8.892], [-6.099, -5.282, 8.892], [-1.525, -2.641, 8.892], [-4.574, -2.641, 8.892], [-0.0, -0.0, 8.892], [-3.05, -0.0, 8.892], [-6.099, -14.085, 10.03], [-4.574, -11.444, 10.03], [-7.624, -11.444, 10.03], [-7.624, -6.162, 10.03], [-6.099, -8.803, 10.03], [-6.099, -3.521, 10.03], [-4.574, -6.162, 10.03], [-4.574, -0.88, 10.03], [-3.049, -3.521, 10.03], [-3.049, 1.76, 10.03], [-1.525, -0.88, 10.03], [-9.149, -12.324, 12.314], [-7.624, -9.688, 12.308], [-6.1, -12.325, 12.312], [-6.102, -7.045, 12.304], [-4.576, -9.689, 12.306], [-4.573, -4.401, 12.302], [-3.054, -7.044, 12.303], [-3.044, -1.759, 12.305], [-6.097, -1.76, 12.301], [-1.528, 0.882, 12.314], [-4.574, 0.886, 12.309], [-6.1, -14.09, 14.598], [-4.565, -11.455, 14.594], [-7.62, -11.45, 14.598], [-7.627, -6.168, 14.574], [-6.095, -8.818, 14.586], [-6.103, -3.528, 14.571], [-4.579, -6.159, 14.575], [-4.566, -0.886, 14.581], [-3.038, -3.532, 14.571], [-9.153, -14.084, 14.596], [-1.523, -0.885, 14.594], [-7.63, -13.204, 15.751], [-6.077, -10.572, 15.742], [-9.142, -10.567, 15.739], [-4.584, -7.924, 15.716], [-7.61, -7.946, 15.737], [-3.053, -5.291, 15.724], [-6.106, -5.27, 15.724], [-1.507, -2.659, 15.735], [-4.568, -2.653, 15.705], [-0.011, -0.002, 15.756], [-3.052, -0.015, 15.741], [-9.164, -12.309, 16.896], [-7.598, -9.73, 16.898], [-6.091, -12.325, 16.878], [-6.119, -7.009, 16.841], [-4.527, -9.672, 16.868], [-4.571, -4.38, 16.871], [-3.088, -7.051, 16.868], [-3.041, -1.813, 16.856], [-6.097, -1.795, 16.86], [-1.562, 0.89, 16.881], [-4.553, 0.878, 16.88], [-5.172, -7.926, 19.103], [-6.169, -4.026, 19.152], [-10.24, -7.821, 19.188], [-9.23, -13.903, 19.128], [-9.356, -10.491, 19.164], [-8.698, -16.408, 19.193], [-13.449, -16.842, 19.085], [-7.396, -6.155, 19.045], [-4.085, -5.739, 19.164], [-7.649, -8.602, 19.253], [-11.123, -12.221, 19.204], [-7.457, -12.174, 19.142], [-11.412, -15.46, 19.276], [-10.797, -17.895, 19.11], [-8.024, -7.295, 21.256], [-8.137, -4.558, 21.151], [-7.52, -10.455, 21.15], [-11.246, -13.814, 21.191], [-7.037, -13.45, 21.23], [-10.818, -16.789, 21.287], [-10.547, -19.77, 21.155], [-5.86, -5.992, 21.047], [-12.808, -18.324, 21.114], [-5.774, -8.71, 21.305], [-9.333, -12.176, 21.162], [-9.764, -9.107, 21.26], [-8.925, -15.108, 21.305], [-13.175, -15.491, 21.218], [-5.878, -7.203, 23.221], [-6.314, -4.185, 23.221], [-10.017, -7.58, 23.221], [-9.146, -13.616, 23.221], [-9.581, -10.598, 23.221], [-8.71, -16.635, 23.221], [-12.849, -17.012, 23.221], [-8.166, -5.882, 23.221], [-4.027, -5.505, 23.221], [-7.73, -8.901, 23.221], [-11.433, -12.296, 23.221], [-7.294, -11.919, 23.221], [-10.997, -15.314, 23.221], [-10.562, -18.332, 23.221], [-7.948, -7.392, 25.276], [-8.383, -4.374, 25.276], [-7.512, -10.41, 25.276], [-11.215, -13.805, 25.276], [-7.076, -13.428, 25.276], [-10.779, -16.823, 25.276], [-10.344, -19.841, 25.276], [-6.096, -5.694, 25.276], [-12.631, -18.521, 25.276], [-5.661, -8.712, 25.276], [-9.364, -12.107, 25.276], [-9.799, -9.089, 25.276], [-8.928, -15.126, 25.276], [-13.066, -15.503, 25.276]]}, "structure_relaxed_by_DFT": {"cell_angstrom": [[-4.574, 2.641, 0.0], [-6.099, -15.845, 0.0], [0.0, 0.0, 30.776]], "elements": ["Al", "Al", "Al", "Al", "Al", "Al", "Al", "Al", "Al", "Al", "Al", "Ti", "Ti", "Ti", "Ti", "Ti", "Ti", "Ti", "Ti", "Ti", "Ti", "Ti", "C", "C", "C", "C", "C", "C", "C", "C", "C", "C", "C", "Ti", "Ti", "Ti", "Ti", "Ti", "Ti", "Ti", "Ti", "Ti", "Ti", "Ti", "Al", "Al", "Al", "Al", "Al", "Al", "Al", "Al", "Al", "Al", "Al", "Ti", "Ti", "Ti", "Ti", "Ti", "Ti", "Ti", "Ti", "Ti", "Ti", "Ti", "C", "C", "C", "C", "C", "C", "C", "C", "C", "C", "C", "Ti", "Ti", "Ti", "Ti", "Ti", "Ti", "Ti", "Ti", "Ti", "Ti", "Ti", "Zn", "Zn", "Zn", "Zn", "Zn", "Zn", "Zn", "Cu", "Cu", "Cu", "Cu", "Cu", "Cu", "Cu", "Zn", "Zn", "Zn", "Zn", "Zn", "Zn", "Zn", "Cu", "Cu", "Cu", "Cu", "Cu", "Cu", "Cu", "Zn", "Zn", "Zn", "Zn", "Zn", "Zn", "Zn", "Cu", "Cu", "Cu", "Cu", "Cu", "Cu", "Cu", "Zn", "Zn", "Zn", "Zn", "Zn", "Zn", "Zn", "Cu", "Cu", "Cu", "Cu", "Cu", "Cu", "Cu"], "positions_angstrom": [[-6.099, -14.085, 5.5], [-4.574, -11.444, 5.5], [-7.624, -11.444, 5.5], [-7.624, -6.162, 5.5], [-6.099, -8.803, 5.5], [-6.099, -3.521, 5.5], [-4.574, -6.162, 5.5], [-4.574, -0.88, 5.5], [-3.05, -3.521, 5.5], [-3.05, 1.76, 5.5], [-1.525, -0.88, 5.5], [-9.149, -12.324, 7.73], [-7.624, -9.683, 7.73], [-6.099, -12.324, 7.73], [-6.099, -7.042, 7.73], [-4.575, -9.683, 7.73], [-4.575, -4.402, 7.73], [-3.05, -7.042, 7.73], [-3.05, -1.761, 7.73], [-6.099, -1.761, 7.73], [-1.525, 0.88, 7.73], [-4.575, 0.88, 7.73], [-7.624, -13.205, 8.892], [-6.099, -10.564, 8.892], [-9.149, -10.564, 8.892], [-4.574, -7.923, 8.892], [-7.624, -7.923, 8.892], [-3.05, -5.282, 8.892], [-6.099, -5.282, 8.892], [-1.525, -2.641, 8.892], [-4.574, -2.641, 8.892], [-0.0, -0.0, 8.892], [-3.05, -0.0, 8.892], [-6.099, -14.085, 10.03], [-4.574, -11.444, 10.03], [-7.624, -11.444, 10.03], [-7.624, -6.162, 10.03], [-6.099, -8.803, 10.03], [-6.099, -3.521, 10.03], [-4.574, -6.162, 10.03], [-4.574, -0.88, 10.03], [-3.049, -3.521, 10.03], [-3.049, 1.76, 10.03], [-1.525, -0.88, 10.03], [-9.147, -12.328, 12.319], [-7.619, -9.689, 12.315], [-6.098, -12.329, 12.318], [-6.1, -7.047, 12.312], [-4.572, -9.692, 12.312], [-4.575, -4.4, 12.31], [-3.052, -7.043, 12.31], [-3.043, -1.761, 12.314], [-6.1, -1.762, 12.309], [-1.529, 0.88, 12.322], [-4.576, 0.887, 12.319], [-6.1, -14.091, 14.601], [-4.555, -11.457, 14.6], [-7.613, -11.456, 14.598], [-7.623, -6.167, 14.576], [-6.093, -8.818, 14.595], [-6.111, -3.526, 14.579], [-4.581, -6.154, 14.582], [-4.573, -0.88, 14.591], [-3.045, -3.53, 14.579], [-9.154, -14.08, 14.6], [-1.524, -0.882, 14.604], [-7.626, -13.204, 15.752], [-6.066, -10.574, 15.745], [-9.137, -10.572, 15.738], [-4.583, -7.922, 15.719], [-7.604, -7.95, 15.748], [-3.063, -5.284, 15.734], [-6.11, -5.267, 15.732], [-1.512, -2.652, 15.747], [-4.579, -2.645, 15.712], [-0.013, 0.005, 15.764], [-3.056, -0.014, 15.749], [-9.155, -12.309, 16.906], [-7.588, -9.752, 16.907], [-6.086, -12.332, 16.881], [-6.117, -7.004, 16.857], [-4.51, -9.671, 16.876], [-4.583, -4.375, 16.891], [-3.098, -7.048, 16.883], [-3.05, -1.812, 16.868], [-6.104, -1.792, 16.873], [-1.564, 0.898, 16.893], [-4.548, 0.892, 16.896], [-5.094, -7.95, 19.065], [-6.204, -3.992, 19.13], [-10.225, -7.839, 19.16], [-9.225, -13.908, 19.111], [-9.323, -10.451, 19.124], [-8.683, -16.405, 19.18], [-13.484, -16.859, 19.054], [-7.353, -6.147, 19.012], [-4.132, -5.725, 19.148], [-7.579, -8.566, 19.211], [-11.075, -12.177, 19.164], [-7.463, -12.157, 19.112], [-11.445, -15.525, 19.233], [-10.786, -17.922, 19.096], [-8.068, -7.286, 21.202], [-8.121, -4.536, 21.119], [-7.528, -10.434, 21.107], [-11.228, -13.821, 21.118], [-7.04, -13.453, 21.183], [-10.784, -16.787, 21.251], [-10.541, -19.773, 21.119], [-5.873, -5.987, 21.023], [-12.782, -18.294, 21.064], [-5.782, -8.696, 21.254], [-9.321, -12.167, 21.122], [-9.795, -9.122, 21.231], [-8.908, -15.103, 21.268], [-13.161, -15.498, 21.18], [-5.886, -7.203, 23.164], [-6.322, -4.185, 23.164], [-10.024, -7.58, 23.164], [-9.153, -13.617, 23.164], [-9.589, -10.599, 23.164], [-8.718, -16.635, 23.164], [-12.856, -17.012, 23.164], [-8.173, -5.883, 23.164], [-4.035, -5.506, 23.164], [-7.737, -8.901, 23.164], [-11.44, -12.296, 23.164], [-7.302, -11.919, 23.164], [-11.005, -15.314, 23.164], [-10.569, -18.333, 23.164], [-7.955, -7.392, 25.22], [-8.391, -4.374, 25.22], [-7.52, -10.41, 25.22], [-11.222, -13.805, 25.22], [-7.084, -13.428, 25.22], [-10.787, -16.824, 25.22], [-10.351, -19.842, 25.22], [-6.104, -5.694, 25.22], [-12.638, -18.521, 25.22], [-5.668, -8.712, 25.22], [-9.371, -12.108, 25.22], [-9.807, -9.09, 25.22], [-8.935, -15.126, 25.22], [-13.074, -15.503, 25.22]]}, "work_of_adhesion_is_capped": "The calculated work to part is larger than the metal's own work of cohesion, so the work of adhesion is the latter. The work to part is the interface's, and a margin of under about 0.1 J/m² doesn't settle which would break first.", "notes_on_the_results": {"known_limit": "The work to part is the strained film's, while the metal's surface energy is the unstrained one. The contact angle, the cap on the work of adhesion and any interface energy therefore mix the two, and may be biased where the strain changes the film's area by over 5%, as it does in this cell. The size of that bias wasn't calculated. ", "warnings": ["The first layer's atoms have moved sideways against one another by 0.5 Å in rms, so that layer has turned or rearranged under the rest of the film, and the results are for that structure. In PET-MAD this placing takes 3.62 J/m² to part, against a median of 3.61 for all 16."]}, "run_times": ["search of a film's placings with PET-MAD (144 atoms): 82 s on 16 vCPUs (Intel Xeon).", "r²SCAN+rVV10 relaxation of a slab, 5 runs (56 to 144 atoms): 90 to 502 s each on 16 vCPUs (AMD EPYC, Intel Xeon)."]}